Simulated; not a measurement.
{"series": "The residual resistivity of Rh (fcc) with Ta on sites of Rh", "what_changes": "their number", "about": "These values are gathered from the members' own records, and the series may have further members that aren't given here. A pair of members is compared in the methods that have both. The methods disagree on it if two put it in opposite orders, each by more than any stated margin, and it's otherwise too close to tell if one is within that margin. Signs are counted likewise. A percentage is null where the mean size is within the margin. Agreement between methods doesn't show that they're right.", "quantities": [{"quantity": "the residual resistivity, in µΩ·cm", "methods_and_checks": ["The Kubo–Greenwood formula on plane-wave DFT in VASP, with our own extrapolation from an added scattering rate η to none, in three random supercells of about 200 sites, with their atoms at rest after relaxations by a learned potential and then PBEsol. The cells' scatter leaves a value unsure by several per cent or more, in all the methods alike, so close members' order is unsure. We didn't calculate whether a crystal would hold so much disorder. We compared about 680 of our results with about 3 defects for each 100 sites, in PBEsol, with the dilute limit by another method and program, which they needn't match exactly. In hosts with ample carriers, about 530 defects with no spin gave a median of 0.99 times that limit, with four fifths between 0.78 and 1.22 times, and all between 0.3 and 2.5. Another 70 weak scatterers, whose limit is under 5 µΩ·cm, gave 0.8 to 2.3 times, and 34 that were run with spin 0.2 to 1.9. In semimetals and other hosts with few carriers, 46 gave 0.1 to 3.3 times. That leaves out the cases that we call unresolved and ten whose guests lay in another place, and no larger amount was compared. The functionals share these errors, so their spread is no bound on them. This method narrowly passed its lab check on crystals. r²SCAN (or PBEsol, for three with moments) was off by a factor of 1.32 on average, where our limit for passing is 1.35, against the measured residual resistivities of 21 crystals with 2 to 26% of vacancies or solutes. It gave 0.6 to 1.3 times the measured value, but 3.5 times for one nitride whose perfect crystal is unstable. It put in the right order all ten pairs that differ only in amount, and whose measured values differ by over 20%. None had interstitials or exchanged atoms, and none was of NiAl, TiN, Ru, Mo, Rh or Ir."], "members": [{"member": "2.9 for each 100 of all its sites", "r²SCAN": 7.9, "PBEsol": 7.8, "LDA": 7.7}, {"member": "5.8 for each 100 of all its sites", "r²SCAN": 15.9, "PBEsol": 15.6, "LDA": 15.5}, {"member": "12.0 for each 100 of all its sites", "r²SCAN": 35.3, "PBEsol": 34.4, "LDA": 34.1}], "agreement": {"margin": 2.0, "all methods": {"on_each_member's_sign": {"agree": 3, "disagree": 0}, "on_each_pair's_order": {"agree": 3, "disagree": 0}}, "PBEsol against r²SCAN": {"on_each_member's_sign": {"agree": 3, "disagree": 0}, "on_each_pair's_order": {"agree": 3, "disagree": 0}, "mean_difference": -0.433, "mean_absolute_difference_as_percent_of_the_mean_size": 2.2, "mean_absolute_difference_in_changes_between_members_as_percent_of_their_mean_size": 2.9}, "LDA against r²SCAN": {"on_each_member's_sign": {"agree": 3, "disagree": 0}, "on_each_pair's_order": {"agree": 3, "disagree": 0}, "mean_difference": -0.6, "mean_absolute_difference_as_percent_of_the_mean_size": 3.0, "mean_absolute_difference_in_changes_between_members_as_percent_of_their_mean_size": 3.6}}}]}